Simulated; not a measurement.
{"formula": "InSbS", "space_group": "Cm", "property": "one free layer's structure and bands, and the energy to peel it off the crystal", "method": {"name": "r²SCAN+rVV10", "program": "dft", "known_error": "In our tests its exfoliation energies lay within the wide scatter of measurements for three crystals and 35% under the one measurement for a fourth, the gaps of 11 monolayers were on average a fifth narrower than tunnelling spectra give on a substrate (which itself narrows them), and the ionisation energies of three dichalcogenides were within 0.15 eV of the usual values on a substrate, so that with the narrow gaps their affinities came out 0.4 to 0.6 eV too large, while wide-gap BN's ionisation energy was 1.5 eV too small."}, "notes": ["A layer's two faces differ, and the crystal's layers all point one way, so the free layer's energy includes that of the field across it, which the crystal lacks.", "Here k is in the reciprocal vectors of the layer's cell.", "The layer is polar, so its ionisation energies and affinities are for its lower face and then its upper one, by the heights in its structure.", "The layer's values leave out spin–orbit coupling, which can narrow a gap by several tenths of an eV, and move its edges, where they have Sb states.", "The layer was relaxed with about 14 Å of vacuum between its images, keeping its symmetry, and wasn't tested for distortions or unstable vibrations. Its cell is converged to about 0.3% by its stress, with any steps made between relaxations in fixed cells.", "The space group and the ground state are the bulk crystal's, as are the sizes of the errors in the later notes, though their warnings about the method hold for the layer too.", "The remaining notes are on the crystal's structure and ground state.", "Without spin–orbit coupling, a narrow gap in r²SCAN+rVV10 of a compound of Sb, Te, Hg or Tl can be too wide as well as too narrow."], "caution": "Some of these results are doubtful; see the notes after them.", "structure": {"free_layer": {"layer_group_in_its_standard_setting": "cm11", "cell": {"a": 3.98, "b": 6.601, "gamma": 107.55}, "columns": ["element", "x", "y", "height_Å"], "atoms": [["In", 0.3242, 0.6483, -1.543], ["In", 0.0018, 0.0036, 0.983], ["Sb", 0.2289, 0.4578, 1.149], ["Sb", 0.8226, 0.6452, 2.742], ["S", 0.7766, 0.5531, -2.742], ["S", 0.5111, 0.0222, -0.587]], "relaxed_in": "r²SCAN+rVV10"}, "bulk_crystal": {"cell": {"a": 12.817, "b": 4.022, "c": 7.246, "beta": 116.95}, "sites": [["In", "2a", 0, 0, 0], ["In", "2a", 0.2284, 0, 0.6379], ["Sb", "2a", 0.2304, 0, 0.0294], ["Sb", "2a", 0.8893, 0, 0.2636], ["S", "2a", 0.4455, 0, 0.7499], ["S", "2a", 0.6428, 0, 0.4222]], "relaxed_in": "r²SCAN+rVV10", "starting_structure": "a calculated one from the Alexandria database"}}, "values": {"exfoliation_energy_meV_per_Å2": 38.9, "exfoliation_energy_meV_per_atom": 167, "layer_band_gap_eV": 1.47, "layer_gap_is_direct": false, "layer_least_direct_gap_eV": 1.66, "layer_valence_top_at": "a point near k = (0.04, 0.48)", "layer_conduction_bottom_at": "a point near k = (0.38, −0.19)", "layer_ionisation_energy_eV": [6.77, 4.75], "layer_electron_affinity_eV": [5.3, 3.28], "layer_step_in_vacuum_level_eV": 2.02, "layer_magnetic_order": "none", "layer_thickness_between_outermost_nuclei_Å": 5.48, "layer_strain_when_freed_percent": {"least": -1.8, "greatest": -1.0}, "layer_spacing_in_the_crystal_Å": 6.46, "shortest_contact_between_layers_Å": 3.42}, "ground_state": {"method": "r²SCAN+rVV10", "program": "dft", "energy_above_hull_meV_per_atom": 70, "magnetic_order": "none"}, "notes_on_the_results": {"notes": ["Where the edges lie is less sure than the gap, since other valleys may come close.", "The layer's gap in HSE06 isn't given, since that is set up only for a layer with a gap of its own whose two faces' vacuum levels differ by under 0.5 eV.", "In the DFT code's r²SCAN+rVV10, with no dipole correction, the layer's gap is 1.43 eV with spin–orbit coupling and 1.50 eV without. Without the dipole correction, the field of the layer's images can move both these results, so neither can be set against the 1.47 eV that it has with that correction.", "The gap with spin–orbit coupling isn't given as a value, since its run lacks a dipole correction.", "The shortest contact between the crystal's layers is In–S, which may be partly a chemical bond, unlike those in the van der Waals crystals of our tests.", "The remaining notes are on the crystal's structure and ground state.", "The crystal lies 70 meV per atom above another structure of this formula, one from our own calculations in space group Pnma."]}, "run_times": {"this_property": ["r²SCAN+rVV10 single point, 6 runs (6 atoms): from 8 s (15 k-points, cell with vacuum) to 22 s (384 k-points) on 4 vCPUs (AMD EPYC), summing to 1.7 min.", "r²SCAN+rVV10 single point, 4 runs (6 atoms, 384 k-points): 10 to 12 s each on 16 vCPUs (AMD EPYC), summing to 45 s.", "r²SCAN+rVV10 relaxation in a fixed cell, 4 runs (6 atoms, 64 k-points, cell with vacuum): from 12 s (5 steps) to 14 s (8 steps) on 16 vCPUs (AMD EPYC), summing to 51 s.", "r²SCAN+rVV10 single point with band energies, 3 runs (6 atoms, cell with vacuum): from 9 s (24 k-points, bands at 61 k-points) to 14 s (36 k-points, bands at 61 k-points) on 16 vCPUs (AMD EPYC), summing to 35 s.", "r²SCAN+rVV10 single point with band energies, 3 runs (6 atoms, cell with vacuum): from 23 s (24 k-points, bands at 25 k-points) to 24 s (36 k-points, bands at 25 k-points) on 4 vCPUs (AMD EPYC), summing to 70 s.", "r²SCAN+rVV10+SOC single point with band energies (6 atoms, 15 k-points, bands at 12 k-points, cell with vacuum): 15 s on 16 vCPUs (AMD EPYC).", "Together these used 51 vCPU-minutes."]}}